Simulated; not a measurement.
{"subject": "InP with Mg on 1.56% of the In sites (3.1×10²⁰ cm⁻³)", "series": ["Dopants on 1.56% of the In sites of InP (3.1×10²⁰ cm⁻³)", "Mg on In in InP"], "host": {"name": "InP", "space_group": "F-43m", "conventional_vectors_ang": {"a": [5.886, 0.0, 0.0], "b": [0.0, 5.886, 0.0], "c": [0.0, 0.0, 5.886]}, "about": "Its lattice was relaxed beforehand in our DFT code, with r²SCAN+rVV10.", "conduction_edge_at": "Γ", "valence_edge_at": "Γ"}, "cell": {"about": "One neutral dopant in a periodic cell with the undoped lattice, so the dopants form an ordered array, all of them substitutional, with no pairs, clusters or compensating defects. It doesn't show whether so much can be dissolved, or how much of it would be active in a real sample. In particular, one neutral dopant can't form a negative DX centre by taking another's electron.", "formula": "In63P64Mg", "nearest_dopants_apart_ang": 16.6, "vectors_ang": [[0.0, 11.771, 11.771], [11.771, 0.0, 11.771], [11.771, 11.771, 0.0]]}, "structure": {"method": "r²SCAN in VASP 6.6.1 (our patched build), on a k-mesh of 3×3×3, through Γ, with our own optimiser. PBEsol first relaxed 6 starts with no symmetry in a cell of 64 atoms: the dopant on its site, with its neighbours moved out or in, with a bond broken in either of two ways, and shaken. r²SCAN then relaxed the lowest few there, each with the symmetry that it nearly had, and the best once more with no symmetry and a bond stretched. The lowest, and up to three others that might be lower at this concentration, were then relaxed in this cell. A form with less symmetry is taken only if it's lower by about 0.03 eV. In r²SCAN, a dopant whose valence differs from the replaced atom's began with a moment, and unless one is given lost it, or was lower without it. A hybrid's own relaxation, which wasn't run, might trap a carrier that this leaves free.", "site": "In site, beside 4 P", "point_group": "-43m", "keeps_the_site's_symmetry": true, "dopant's_move_ang": 0.0, "bonds_ang": ["P 2.513", "P 2.513", "P 2.513", "P 2.513"], "the_replaced_atom's_bonds_ang": ["P 2.549", "P 2.549", "P 2.549", "P 2.549"], "atoms_near_the_dopant_ang": ["Mg 0.000 0.000 0.000", "P 1.451 -1.451 -1.451", "P -1.451 1.451 -1.451", "P -1.451 -1.451 1.451", "P 1.451 1.451 1.451", "In 2.924 2.924 0.027", "In -2.924 -2.924 0.027", "In 2.924 0.027 2.924", "In -0.027 -2.924 2.924", "In -2.924 0.027 -2.924", "In -0.027 2.924 -2.924", "In 0.027 2.924 2.924", "In -2.924 -0.027 2.924", "In -2.924 2.924 -0.027", "In 0.027 -2.924 -2.924", "In 2.924 -0.027 -2.924", "In 2.924 -2.924 -0.027"]}, "lattice_strain": {"method": "r²SCAN in VASP 6.6.1 (our patched build): the doped cell's stress, less the undoped cell's and corrected for the plane waves' cutoff and the forces left on its atoms, over the host's stiffness. This is the strain that would free the cell, to first order, averaged over the dopant's orientations. It includes the free carriers' own effect. The bands below are at the undoped lattice, and the gap's further change is the undoped host's under this strain, in r²SCAN.", "known_error": "Against measured lattices, for 17 dopants in Si, Ge, diamond, GaAs, GaSb and two oxides, the median error in the strain over the dopants' density was 0.25 Å³, or 9%, with every sign right, which passed our check. In those oxides, Nb's in SrTiO₃ was 1% too large, and Sn's in In₂O₃ 37% too small. It has no layered host.", "mean_linear_strain_percent": -0.038, "linear_strain_over_the_dopants'_density_ang3": -1.23, "gap's_further_change_eV": 0.007}, "bands": {"method": "Each method is a self-consistent run in VASP 6.6.1 (our patched build) on the structure above, with a Gaussian smearing of 0.08 eV and no spin–orbit coupling. Our own script unfolds its orbitals by projecting them on the host's Bloch states. A doped cell's band edge is where most of the weight of the host's edge state has gone, so the dopant's own states may lie in the gap beyond it. Where the dopant splits degenerate states, an edge or valley is the mean of those that fold onto one k-point of the cell. Changes are from the same cell with no dopant, and an edge's own shift is against the mean potential at the cores of the host's atoms beyond the dopant's neighbours. A share on an atom is that of the weight within all the atoms' spheres. Carriers count as free where over half of their orbital (or 35%, if that gives a whole number of them) lies on the host's few states nearest the edge, or nearly all on its nearest dozen, and the edge itself holds some. Two filled orbitals that share one such state evenly count as one. The plane waves reach 330 eV, with the PAW files In_d_GW, Mg_GW and P_GW. The undoped host's Fermi surface for that many carriers comes from fine k-meshes of its primitive cell, in the same method, at 0 K, and gives the rigid bands' values. The unfolded band's shift and slope at 4 pairs of k-points then give the values with the dopant, and those with the same carriers in a uniform background in its place. Those points lie away from the array's Bragg planes, on HSE06's surface for the nearest of 0.5, 1, 2 or 3 carriers in the cell. An ordered array also slows an orbital just by mixing in the host's states that it folds nearby, as a random alloy wouldn't. So the slope is divided by that which the same mixture of up to 14 of the nearest would have in the rigid bands. The Fermi level and the edges keep the array's repulsion between those states, except among nearly level ones, whose mean is taken. The optical mass is ne²/ε₀ωp², with ωp unscreened, so a measured plasma edge lies lower by about √ε∞. It has no enhancement by phonons. None of these functionals has the carriers' dynamical screening, which narrows a real doped crystal's gap, and only the hybrid has part of their exchange. The absorption edge is the lowest vertical transition that the carriers don't block, whether or not it's allowed, with no excitons or band tails. The band that holds no carriers is taken to shift as its edge does. The array folds host states near the valence edge onto each other, and the dopant's self-consistent potential mixes them. The scattering potential is the root-mean-square matrix element between those that first become nearly level, about 0.16 eV from the edge and 0.46 Å⁻¹ apart, times the cell's volume. Where a second band is nearly level at the same wavevector, the mean includes the element with it too, which may be zero by symmetry. In the Born approximation the rate of scattering between them goes as its square. It isn't a mobility, and says nothing of scattering between other states. It's left out where the dopant mixes them strongly with further levels.", "known_error": "The masses missed our check against measured plasma energies: for 10 pairs of host and dopant, HSE06's median error was 32%, and the meta-GGAs' 19 to 34%. In HSE06, Mo in In₂O₃ got no mass, and counts as a miss. P in Ge was within 1%, Sn in In₂O₃ about 10% too light, C in GaAs 45% too heavy, and Nb in SrTiO₃ 65% too light. Two labs' masses for Al in ZnO themselves differ by a factor of 1.8. The rise of the absorption edge, or of the Fermi level over the valence edge, missed our check: for 10 donors in oxides and GaN, HSE06's was always above the measured one, by a median of 0.24 eV, or 82%, and the meta-GGAs' by 0.23 to 0.29 eV. It had the right order in 39 of the 41 pairs of one lab's samples that differ by over 0.05 eV. The gap's narrowing by carriers missed our check: for Si in β-Ga₂O₃ and Zn in GaAs, HSE06 gave only about 12% of that inferred from measurements, and the meta-GGAs about 5%. In our tests on F in ZnO and Al in Si, a cutoff of 620 eV with finer grids moved the meta-GGAs' change of gap, Fermi level and mass by at most 1%. For Al in 54 atoms of Si, a finer k-mesh moved HSE06's by 3%, 1% and under 1%. The array's shape matters. For 147 dopants in two shapes of cell, scaled to one concentration, r²SCAN's change of gap differed by a median of 0.012 eV (28% of it), and for one in ten by over 0.04 eV, or more than its own size. Between two shapes of cell, for 120 donors and acceptors in r²SCAN, the dopant's effect on the Fermi level differed by a median of 0.006 eV (2% of its depth), and for one in ten by over 0.04 eV (9%). Its effect on the mass differed by under 4% of the mass for nine in ten. ", "r²SCAN, a meta-GGA": {"k_mesh": "3×3×3, through Γ", "spin": "It was run without spin.", "outcome": "Each dopant gives 1 free hole to the host's valence band, or 3.1×10²⁰ cm⁻³.", "gap_change_eV": 0.019, "conduction_edge": {"shift_eV": 0.04, "weight_kept_percent": 99, "on_the_dopant_percent": 0.1}, "valence_edge": {"shift_eV": 0.022, "weight_kept_percent": 99, "on_the_dopant_percent": 0.2}, "free_holes": {"with_the_dopant": {"fermi_level_below_the_valence_edge_eV": 0.109, "fermi_level_below_the_conduction_edge_eV": 1.204, "absorption_edge's_rise_eV": 0.22, "optical_mass_in_electron_masses": 0.498, "unscreened_plasma_energy_eV": 0.922}, "undoped_in_a_uniform_background": {"gap_change_eV": 0.006, "fermi_level_below_the_valence_edge_eV": 0.112, "absorption_edge's_rise_eV": 0.21, "optical_mass_in_electron_masses": 0.486, "unscreened_plasma_energy_eV": 0.933}, "undoped_with_rigid_bands": {"fermi_level_below_the_valence_edge_eV": 0.112, "absorption_edge's_rise_eV": 0.204, "optical_mass_in_electron_masses": 0.484, "unscreened_plasma_energy_eV": 0.934, "states_at_the_fermi_level_per_eV_cm3": 4.2e+21}, "rigid_bands'_change_with_spin_orbit_coupling": {"fermi_level's_depth_eV": 0.025, "optical_mass_percent": 15}}, "band_at_the_fermi_surface": {"slope_over_the_undoped_band's": 0.97, "at_each_pair_of_k_points": [0.97, 0.97, 0.97, 0.97], "with_only_the_seven_nearest_put_down_to_the_array": 0.97, "with_the_array's_own_slowing": 0.97, "weight_kept_percent": 98, "on_the_dopant_percent": 0.2, "on_the_replaced_atom_when_undoped_percent": 0.4}, "scattering_potential_for_holes_eV_ang3": 22.0}, "TASK, a meta-GGA made for band gaps": {"k_mesh": "3×3×3, through Γ", "spin": "It was run without spin.", "outcome": "Each dopant gives 1 free hole to the host's valence band, or 3.1×10²⁰ cm⁻³.", "gap_change_eV": 0.017, "conduction_edge": {"shift_eV": 0.04, "weight_kept_percent": 98, "on_the_dopant_percent": 0.1}, "valence_edge": {"shift_eV": 0.023, "weight_kept_percent": 99, "on_the_dopant_percent": 0.1}, "free_holes": {"with_the_dopant": {"fermi_level_below_the_valence_edge_eV": 0.113, "fermi_level_below_the_conduction_edge_eV": 1.944, "absorption_edge's_rise_eV": 0.215, "optical_mass_in_electron_masses": 0.49, "unscreened_plasma_energy_eV": 0.929}, "undoped_in_a_uniform_background": {"gap_change_eV": 0.007, "fermi_level_below_the_valence_edge_eV": 0.116, "absorption_edge's_rise_eV": 0.209, "optical_mass_in_electron_masses": 0.477, "unscreened_plasma_energy_eV": 0.941}, "undoped_with_rigid_bands": {"fermi_level_below_the_valence_edge_eV": 0.116, "absorption_edge's_rise_eV": 0.201, "optical_mass_in_electron_masses": 0.476, "unscreened_plasma_energy_eV": 0.943, "states_at_the_fermi_level_per_eV_cm3": 4e+21}}, "band_at_the_fermi_surface": {"slope_over_the_undoped_band's": 0.97, "at_each_pair_of_k_points": [0.97, 0.97, 0.97, 0.97], "with_only_the_seven_nearest_put_down_to_the_array": 0.97, "with_the_array's_own_slowing": 0.96, "weight_kept_percent": 98, "on_the_dopant_percent": 0.2, "on_the_replaced_atom_when_undoped_percent": 0.4}, "scattering_potential_for_holes_eV_ang3": 22.0}, "LAK, a meta-GGA made for gaps and bonding": {"k_mesh": "3×3×3, through Γ", "spin": "It was run without spin.", "outcome": "Each dopant gives 1 free hole to the host's valence band, or 3.1×10²⁰ cm⁻³.", "gap_change_eV": 0.014, "conduction_edge": {"shift_eV": 0.038, "weight_kept_percent": 99, "on_the_dopant_percent": 0.1}, "valence_edge": {"shift_eV": 0.024, "weight_kept_percent": 98, "on_the_dopant_percent": 0.2}, "free_holes": {"with_the_dopant": {"fermi_level_below_the_valence_edge_eV": 0.102, "fermi_level_below_the_conduction_edge_eV": 1.715, "absorption_edge's_rise_eV": 0.198, "optical_mass_in_electron_masses": 0.541, "unscreened_plasma_energy_eV": 0.884}, "undoped_in_a_uniform_background": {"gap_change_eV": 0.005, "fermi_level_below_the_valence_edge_eV": 0.105, "absorption_edge's_rise_eV": 0.192, "optical_mass_in_electron_masses": 0.527, "unscreened_plasma_energy_eV": 0.896}, "undoped_with_rigid_bands": {"fermi_level_below_the_valence_edge_eV": 0.106, "absorption_edge's_rise_eV": 0.187, "optical_mass_in_electron_masses": 0.525, "unscreened_plasma_energy_eV": 0.897, "states_at_the_fermi_level_per_eV_cm3": 4.4e+21}}, "band_at_the_fermi_surface": {"slope_over_the_undoped_band's": 0.97, "at_each_pair_of_k_points": [0.97, 0.97, 0.97, 0.97], "with_only_the_seven_nearest_put_down_to_the_array": 0.97, "with_the_array's_own_slowing": 0.96, "weight_kept_percent": 98, "on_the_dopant_percent": 0.2, "on_the_replaced_atom_when_undoped_percent": 0.4}, "scattering_potential_for_holes_eV_ang3": 23.0}, "no_result": {"HSE06": "It wasn't run in this cell."}, "agreement": "The methods agree on the number of free carriers. At the undoped lattice the gap widens in r²SCAN, TASK and LAK. Against the rigid bands', the optical mass changes by no more than 8% in r²SCAN, TASK and LAK."}, "run_times": ["PBEsol relaxation of a doped cell in VASP, 6 runs (64 atoms): 165 to 510 s each on 8 vCPUs (AMD EPYC, Intel Xeon).", "r²SCAN relaxation of a doped cell in VASP, 3 runs (64 to 128 atoms): 698 to 2,737 s each on 32 vCPUs (AMD EPYC).", "r²SCAN bands of the doped cell in VASP (128 atoms): 4,686 s on 32 vCPUs (AMD EPYC).", "r²SCAN bands of the undoped cell in VASP (128 atoms): 3,751 s on 32 vCPUs (AMD EPYC).", "r²SCAN bands of the undoped cell with carriers in a uniform background in VASP (128 atoms): 5,843 s on 32 vCPUs (Intel Xeon).", "TASK bands of the doped cell in VASP (128 atoms): 5,809 s on 32 vCPUs (AMD EPYC).", "TASK bands of the undoped cell in VASP (128 atoms): 4,544 s on 32 vCPUs (AMD EPYC).", "TASK bands of the undoped cell with carriers in a uniform background in VASP (128 atoms): 4,039 s on 32 vCPUs (AMD EPYC).", "LAK bands of the doped cell in VASP (128 atoms): 3,449 s on 32 vCPUs (Intel Xeon).", "LAK bands of the undoped cell in VASP (128 atoms): 5,286 s on 32 vCPUs (AMD EPYC).", "LAK bands of the undoped cell with carriers in a uniform background in VASP (128 atoms): 4,326 s on 32 vCPUs (AMD EPYC).", "r²SCAN stress of the doped cell in VASP (128 atoms): 3,260 s on 32 vCPUs (AMD EPYC).", "r²SCAN stress of the undoped cell in VASP (128 atoms): 2,832 s on 32 vCPUs (AMD EPYC)."]}